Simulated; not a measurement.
{"formula": "AgHfTeO6", "space_group": "C2/c", "property": "Bader charges", "method": {"name": "r²SCAN, with Bader's analysis of the density", "program": "our DFT code", "known_error": "In our tests on over 100 crystals, our DFT code's and VASP's mean charges of an element differed by 0.01 e in the median, and by about 0.3 e at most, in perchlorates, where our DFT code's match a calculation with all the electrons."}, "notes": ["A Bader charge is not an oxidation state: in a salt it's usually smaller, and in an alloy it also counts how the atoms share the space.", "Our own script averages the atoms' charges, and gives any maximum of the density on a bond between two like atoms of a non-metal or metalloid to those atoms.", "The values leave out spin–orbit coupling.", "The remaining notes are on the crystal's structure and ground state.", "r²SCAN can choose the wrong magnetic order, or give one to a crystal that really has none."], "caution": "The crystal's structure or ground state is in some doubt; see the notes after the results.", "values": {"mean_charges_e": {"Ag": 1.13, "Hf": 2.72, "Te": 3.42, "O": -1.21}, "mean_basin_volumes_Å3": {"Ag": 16.8, "Hf": 10.3, "Te": 8.5, "O": 14.0}}, "structure": {"cell": {"a": 5.194, "b": 9.693, "c": 9.493, "beta": 91.56}, "sites": [["Ag", "4a", 0, 0, 0], ["Hf", "4e", 0, 0.3007, 0.25], ["Te", "4e", 0, 0.6265, 0.25], ["O", "8f", 0.1499, 0.4747, 0.3575], ["O", "8f", 0.1778, 0.239, 0.8601], ["O", "8f", 0.1976, 0.1435, 0.3668]], "relaxed_in": "r²SCAN", "starting_structure": "a calculated one from the Alexandria database"}, "ground_state": {"method": "r²SCAN", "program": "our DFT code", "energy_above_hull_meV_per_atom": 80, "magnetic_order": "antiferromagnetic"}, "notes_on_the_results": {"notes": ["The remaining notes are on the crystal's structure and ground state.", "The crystal's relaxation began in space group P-31c with 18 atoms in the primitive cell, and didn't keep that symmetry.", "Against the structure on which the magnetic orders were first compared, the lowest one's relaxation strains the crystal by up to 4.1% and shifts atoms by up to 0.48 Å.", "Without a U, the gap in r²SCAN of a compound with moments on an open d shell can be several times too narrow."]}, "run_times": {"this_property": ["Our DFT code, r²SCAN single point with Bader charges (36 atoms, 384 k-points, spin-polarised): 3.3 min on 16 vCPUs (AMD EPYC)."]}}